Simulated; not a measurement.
{"formula": "Sr2ZnGe2O7", "space_group": "P-42_1m", "property": "vacancy", "of": {"defect": "Sr vacancy", "charge": 0}, "method": {"name": "r²SCAN supercell, relaxed in a fixed cell", "program": "dft", "known_error": "In 25 pure metals the vacancy's energy was 0.3 eV from the measured one on average and up to 1.1 eV off, and five vacancies other than O's in compounds with a gap were 0.2 to 1.1 eV too low; no alloy or metallic compound was checked, and of magnetic compounds only two oxides, whose O vacancies were 0.3 and 0.9 eV too high."}, "notes": ["Only the neutral defect was calculated, though in a crystal with a gap a charged one may cost less.", "The remaining notes are on the crystal's structure and ground state.", "The gap in r²SCAN is typically 20 to 30% too narrow, by our tests."], "structure": {"cell": {"a": 8.153, "c": 5.33}, "sites": [["Sr", "4e", 0.1651, 0.6651, 0.4932], ["Zn", "2a", 0, 0, 0], ["Ge", "4e", 0.3569, 0.8569, 0.0474], ["O", "2c", 0, 0.5, 0.8199], ["O", "4e", 0.3616, 0.8616, 0.7245], ["O", "8f", 0.082, 0.1787, 0.7931]], "relaxed_in": "r²SCAN", "starting_structure": "a measured one from the Crystallography Open Database"}, "values": {"formation_energy_with_its_atom_put_in_its_element_eV": null, "element_as": null, "change_of_net_moment_muB": null}, "ground_state": {"method": "r²SCAN", "program": "dft", "energy_above_hull_meV_per_atom": 0, "magnetic_order": "none"}, "notes_on_the_results": {"notes": ["Its energy isn't settled. With the atom put back, the supercell doesn't return to the crystal's state, but stays 4.76 eV above it. In a supercell of 96 atoms that repeats every 11.5 Å, the calculation gave 10.47 eV for the vacancy, against fcc Sr (space group Fm-3m, ferromagnetic in r²SCAN, unlike the real metal; the moments lower that metal by about 8 meV per Sr atom). Relaxed again without the vacancy, the supercell stays 4.76 eV above the undistorted crystal, so the vacancy is set against the undistorted one, with only 0.05 eV taken off for that. A lone vacancy's energy in this crystal may be very different, so nothing here counts as a value. A learned potential (PET-OMat) gave DFT its first guess. Four further starting structures for DFT had a new bond between two of the vacancy's anions. One of those gave the lowest form."]}, "run_times": {"this_property": ["The learned potential PET-OMat, relaxations of a supercell with a vacancy (95 atoms, 1 defect position): 2.3 min on 16 vCPUs (Intel Xeon).", "r²SCAN relaxation in a fixed cell, 11 runs (9 k-points): from 50 s (95 atoms, 5 steps) to 3.4 min (95 atoms, spin-polarised, 8 steps) on 16 vCPUs (AMD EPYC), summing to 22 min.", "r²SCAN single point, 23 runs: from 46 s to 3.2 min (both of those: 95 atoms, 9 k-points, spin-polarised) on 16 vCPUs (AMD EPYC), summing to 32 min.", "r²SCAN single point, 2 runs (24 atoms): 16 s (36 k-points) and 21 s (64 k-points) on 4 vCPUs (AMD EPYC).", "Together these used 15 vCPU-hours.", "Its runs, timed or not, include those on the perfect crystal, but not any shared ones behind its element's energy."]}}